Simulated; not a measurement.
{"formula": "Na10Mn2O9", "space_group": "P-1", "property": "magnetic ground state among collinear orders", "method": {"name": "r²SCAN+U (U = 1.7 eV on Mn)", "program": "dft", "known_error": "On oxides and halides with a U in our tests, it told rightly whether a magnet has a net moment or is an antiferromagnet in 158 of 184, missed measured ordered moments by 0.3 μB on average, and gave an order to 10 of 11 that really have none. Its competing phases and elements may have used any of our builds. Put on one zero, their energies agreed within 0.13 meV per atom in nine of ten, but about one magnetic run in fifty ended in another state."}, "notes": ["The moments are spins alone, and a site's is that within a sphere whose radius is about 0.4 of its atom's shortest bond.", "A label such as O4 counts that element's sites, in the structure's order.", "In our tests on oxides, the gap in r²SCAN with a U missed measured ones by 0.5 eV on average, and was about as often too wide as too narrow."], "caution": "Some of these results are doubtful; see the notes after them.", "structure": {"cell": {"a": 6.078, "b": 6.137, "c": 9.039, "alpha": 91.46, "beta": 92.41, "gamma": 117.55}, "sites": [["Na", "2i", 0.0022, 0.313, 0.4071], ["Na", "2i", 0.1248, 0.376, 0.085], ["Na", "2i", 0.1497, 0.9219, 0.2143], ["Na", "2i", 0.3568, 0.0855, 0.8992], ["Na", "2i", 0.4444, 0.2429, 0.5476], ["Mn", "2i", 0.3756, 0.6284, 0.7534], ["O", "1a", 0, 0, 0], ["O", "2i", 0.1385, 0.3749, 0.6448], ["O", "2i", 0.309, 0.6857, 0.9349], ["O", "2i", 0.3561, 0.3977, 0.3033], ["O", "2i", 0.4117, 0.9085, 0.6752]], "relaxed_in": "r²SCAN+U (U = 1.7 eV on Mn)", "starting_structure": "a calculated one from the Alexandria database"}, "values": {"magnetic_order": "ferromagnetic", "kind_of_order_is_decided_in_this_method": false, "net_moment_μB_per_formula_unit": 6.0, "magnetisation_T": 0.23, "site_moments_μB": {"Mn": 2.38, "O4": 0.04}, "list_of_orders": [{"order": "parallel spins", "energy_meV_per_magnetic_atom": 0}, {"order": "spins opposed in all of the Mn–Mn pairs at 5.16 Å, none at 5.31 Å and none at 5.96 Å", "energy_meV_per_magnetic_atom": 0.7}, {"order": "spins opposed in none of the Mn–Mn pairs at 5.16 Å, none at 5.31 Å and all at 5.96 Å", "energy_meV_per_magnetic_atom": 1.4}, {"order": "spins opposed in all of the Mn–Mn pairs at 5.16 Å, none at 5.31 Å and all at 5.96 Å", "energy_meV_per_magnetic_atom": 1.5}]}, "ground_state": {"method": "r²SCAN+U", "program": "dft", "energy_above_hull_meV_per_atom": 76}, "notes_on_the_results": {"notes": ["By their coarse meshes of k-points, the list's energies can be several meV off.", "The magnetic order is undecided, since the lowest states are too close to rank with confidence. One of them has opposed spins and no net moment, and the values are for another.", "This is the lowest state found from 18 collinear starts. The list's distances and energies, per Mn, are from rougher runs with fewer k-points, on the structure relaxed from parallel spins. With the full k-points, and relaxed only where that promised a gain, the best other state lies 0.7 meV per Mn higher. The gap depends on the order: in r²SCAN+U and on the same k-points, another state, with opposed spins and no net moment, has a gap that is 0.13 eV wider. In the rougher runs, an opposed order at +2.0 meV per Mn has a gap in r²SCAN+U that is 0.28 eV wider than parallel spins'. The list leaves out further states, from +1.6 up.", "The electrons with a U may settle in several states, and this is the lowest that a search found in this cell."]}}